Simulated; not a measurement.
{"formula": "NaCaYH6", "space_group": "P-6", "property": "effective masses", "method": {"name": "r²SCAN without spin–orbit coupling or phonons, as the bare bands' conductivity masses, averaged over each edge's carriers at 300 K", "program": "The DFT code and BoltzTraP2 26.3.1", "known_error": "In our tests against HSE06 with spin–orbit coupling, r²SCAN's mean masses were 8% off for the electrons of 12 semiconductors and 13% off for the holes of nine, which were mostly too light."}, "notes": ["A carrier's mass is the harmonic mean over directions.", "The distance to the next band is the least at one k-point, among the states within 0.1 eV of the edge.", "Coordinates of k are in the reciprocal axes of the conventional cell.", "The remaining notes are on the crystal's structure and ground state.", "The gap in r²SCAN is typically 20 to 30% too narrow, by our tests."], "structure": {"cell": {"a": 5.812, "c": 3.482}, "sites": [["Na", "1a", 0, 0, 0], ["Ca", "1c", "1/3", "2/3", 0], ["Y", "1f", "2/3", "1/3", 0.5], ["H", "3j", 0.4246, 0.0983, 0], ["H", "3k", 0.0685, 0.6979, 0.5]], "relaxed_in": "r²SCAN", "starting_structure": "a calculated one, made by putting other elements into a structure from the Materials Project or the Crystallography Open Database and relaxing it with the learned potential PET-OMat"}, "values": {"electron_mass_mₑ": 1.0, "electron_masses_by_direction_mₑ": {"in the ab plane": 1.6, "along c": 0.61}, "electron_density_of_states_mass_mₑ": 3.0, "effective_density_of_conduction_states_at_300_K_per_cm3": 1.3e+20, "conduction_bottom_at": "near k = (0.33, 0.33, 0.31)", "distance_to_the_next_conduction_band_eV": 0.56, "hole_mass_mₑ": 1.8, "hole_masses_by_direction_mₑ": {"in the ab plane": 2.0, "along c": 1.4}, "hole_density_of_states_mass_mₑ": 4.6, "effective_density_of_valence_states_at_300_K_per_cm3": 2.5e+20, "valence_top_at": "M", "distance_to_the_next_valence_band_eV": 0.12}, "ground_state": {"method": "r²SCAN", "program": "dft", "energy_above_hull_meV_per_atom": 0, "magnetic_order": "none"}, "notes_on_the_results": {"notes": ["The conduction band comes within 0.02 eV of its bottom at a point near k = (0.33, 0.33, 0.31) too.", "The remaining notes are on the crystal's structure and ground state.", "The crystal's relaxation began in space group P3 with 9 atoms in the primitive cell, and ended within 0.03 Å of the higher symmetry of space group P-6."]}, "run_times": {"this_property": ["r²SCAN single point with band energies, 2 runs (9 atoms, 112 k-points): 4 s (bands at 1 k-point) and 7 s (bands at 92 k-points) on 4 vCPUs (Intel Xeon).", "r²SCAN single point with band energies, 4 runs (9 atoms, 112 k-points): from 5 s (bands at 296 k-points) to 7 s (bands at 320 k-points) on 16 vCPUs (AMD EPYC), summing to 23 s.", "BoltzTraP2, band interpolation and Boltzmann transport (9 atoms, 4 bands, 619 irreducible k-points): 10 s on 4 vCPUs (AMD EPYC).", "Together these used 7.5 vCPU-minutes."]}}